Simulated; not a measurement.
{"fragment": "CH3", "formula": "CH3", "covered_by": "Br*, 10 in the cell, or 8.6 a nm²", "face": "Al₃Sc(111)", "about": "Part of a network of reactions for the thermal atomic layer deposition of Al3Sc on itself. The slab was cut from the crystal at rev-vdW-DF2's lattice (a = 4.094 Å), and is 7.3 Å thick, with its lowest 50% of atoms held and Al and Sc outermost. In rev-vdW-DF2 it had the lowest surface energy of 9 endings of 5 low-index faces that aren't polar, each in its smallest cell, at chemical potentials midway between those of the film's equilibria with its two neighbouring solids. In rev-vdW-DF2's tests of this slab with Cl, CO and an adatom, a finer k-mesh than the energies' moved an energy of adsorption by up to 0.03 eV (2.3%), a wider cell (where the site was the same) by 0.04 eV (2.8%), and more held layers by 0.11 eV (7.6%), where the percentages are of those energies' mean size.", "method": "Plane-wave PAW DFT in our DFT code. rev-vdW-DF2 made the structures and vibrations, from starts that learned potentials proposed, and r²SCAN+rVV10, optB88-vdW and RPBE are single points on those structures. optB88-vdW is close kin to rev-vdW-DF2, so their agreement shows little. RPBE has no dispersion, so it binds large fragments too weakly, to the slab and to each other. A star marks what is adsorbed. Energies are electronic, with no zero-point energy unless they say so. PET-MAD ran with D3 dispersion. The slab is Al48Sc16, with its lowest 32 atoms held, in a cell of 1.16 nm² by 22.5 Å, with a dipole correction. Its k-mesh is 2×2 shifted for structures and 3×3 shifted for energies, which are extrapolated from a Gaussian smearing of 0.2 eV. Each energy had a search for lower electronic states. rev-vdW-DF2's also tested for a magnet, and the other methods have spin only where it found one. In a bond or a structure the slab's atoms are marked (s) and the layer's (l), and z is from the slab's highest atom under the layer alone. Atoms count as bonded within 1.22 times the sum of their covalent radii plus 0.1 Å, and hollows of different stacking aren't told apart. Wavenumbers are with the slab held still, so by the reduced mass the stretch of a bond to one of its atoms is too low, by up to about half where that atom is much the lighter. The layer is held still too, so the stretch of a heavy atom's bond to one of its light atoms can be several times too low. The layer's copies are spectators, and whatever the equation names is added to them. Every structure has that same count, which stay whole on the slab but are arranged anew, and its energy is taken against the layer alone, as its own search arranged it, which needn't be the lowest way. What is added can squeeze the spectators into the rest of a small cell, which can cost more than on a wide face at this coverage. Only a metal atom that is added, bare or in a complex, may bond to spectators, and not if one of its ligands is their like. Any other bond to one counts as another species, and so as another step. Whether such a layer would form, or last at a process's temperature, isn't tested here.", "the_layer_alone_in_rev-vdW-DF2": {"copies_by_their_bonds": {"Br to 1 Al and 1 Sc": 10}}, "known_errors": ["Against 9 binding energies of H, O and small molecules on Ru, Rh and Ir, derived from measurements, the mean absolute error was 0.33 eV (29% of the mean size) in rev-vdW-DF2, 0.49 (43%) in r²SCAN+rVV10, 0.33 (29%) in optB88-vdW and 0.29 (25%) in RPBE. In rev-vdW-DF2, all of them were too strong. RPBE's error is mostly that of NH₃ and two alkanes, which it binds too weakly or not at all. In rev-vdW-DF2, 7 differences between them of over 0.2 eV (0.61 on average) were 25% off, and 100% had the right sign. So rev-vdW-DF2 missed our pass mark (0.2 eV and 25%, with differences under 50% off and 85% right in sign). Trends between faces are barely tested. No measured case had a halogen, a precursor or a large ligand, or was on Mo or a compound.", "That check is of clean faces. Among spectators only two values were checked, water's binding among O on Ru and CO's barrier to burning among O on Rh (with 0.44 of a layer, against the measured 0.5), and the mean absolute error was 0.18 eV (20% of the mean size) in rev-vdW-DF2, 0.33 (37%) in r²SCAN+rVV10, 0.18 (21%) in optB88-vdW and 0.27 (30%) in RPBE. These are too few for a pass.", "A lower arrangement may exist. A fragment that is no step's reactant has seldom had such a start.", "Of 161 random states and tops on covered faces, a search twice as long from another seed found one lower by over 0.1 eV for 29 (18%), by 1.12 eV at most, and only a higher one for 25. It found one for 1 of the 2 that had none.", "In 14 random cases with no spin in the narrower cells, VASP's r²SCAN+rVV10 gave the saddles' heights over their two ends within 0.008 eV of this program's on average (1.0% of their mean size), and 0.04 eV at worst."], "search": "The learned potential PET-MAD relaxed 64 starts, and then 32 changes to the lowest. Some were set aside, as a spectator rose out of contact with the slab (15 starts); one of the slab's atoms left its site (1 start); it bonded to a spectator (1 start). Another learned potential relaxed the lowest again. DFT relaxed 4 of the proposed structures.", "reaction": "CH3(g) → CH3*", "its_energy_eV": {"covered": {"rev-vdW-DF2": -1.31, "r²SCAN+rVV10": -1.28, "optB88-vdW": -1.23, "RPBE": -0.34, "range": "0.97 eV, 93% of their mean size (0.08 eV without RPBE)", "signs": "agree"}, "clean": {"rev-vdW-DF2": -2.17, "r²SCAN+rVV10": -2.07, "optB88-vdW": -2.15, "RPBE": -1.66}}, "rise_from_the_clean_face_eV": {"rev-vdW-DF2": 0.86, "r²SCAN+rVV10": 0.79, "optB88-vdW": 0.92, "RPBE": 1.32, "range": "0.53 eV, 54% of their mean size (0.13 eV without RPBE)", "signs": "agree"}, "in_rev-vdW-DF2": {"bonded": "C to 1 Al and 1 Sc; H to 1 Sc", "bonded_on_the_clean_face": "C to 1 Al and 1 Sc; H to 1 Sc", "bonds_to_the_slab_Å": {"C1–Al(s)": [2.08], "C1–Sc(s)": [2.5], "H4–Sc(s)": [2.28]}, "own_bonds_Å": {"C1–H2": 1.1, "C1–H3": 1.09, "C1–H4": 1.11}, "bader_charge_e": -0.71, "bader_charges_e": {"C1": -0.79, "H2": 0.06, "H3": 0.04, "H4": -0.03}, "work_function_eV": {"the_layer_alone": 4.9, "with_it": 4.81}, "wavenumbers_cm-1": "276 313 399 437 615 659 1212 1347 1398 2861 2983 3059", "to_the_nearest_spectators_Å": ["H2–Br(l) 2.49", "H3–Br(l) 2.50", "H2–Br(l) 2.70"], "structure_Å": "C1 0.00 0.00 1.57; H2 -0.92 -0.38 2.04; H3 0.84 -0.45 2.10; H4 -0.03 1.08 1.82; Sc(s) 0.96 1.48 -0.19; Al(s) -0.45 -0.89 -0.25; Br(l) -2.94 -1.82 1.92; Br(l) 2.91 -1.84 1.91; Br(l) -2.80 1.55 1.97"}, "run_times": ["a search for a fragment's layers with the learned potential PET-MAD (80 atoms): 1,519 s on 16 vCPUs (AMD EPYC).", "anneals by molecular dynamics, and relaxations with a learned potential, and not DFT (74 atoms): 79 s on one shared H100.", "relaxations with a learned potential, and not DFT, 2 runs (74 to 78 atoms): 1 to 3 s each on one shared H100.", "rev-vdW-DF2 relaxation of a slab in our DFT code, 8 runs (74 to 78 atoms): 31 to 174 s each on 16 vCPUs (AMD EPYC, Intel Xeon).", "rev-vdW-DF2 single point on a slab in our DFT code, with a search for lower electronic states, 3 runs (74 to 78 atoms): 30 to 283 s each on 16 vCPUs (AMD EPYC, Intel Xeon).", "a search for a fragment's poses with the learned potential PET-MAD (68 atoms): 112 s on 16 vCPUs (AMD EPYC).", "a search for a fragment's poses among spectators with the learned potential PET-MAD (78 atoms): 412 s on 16 vCPUs (Intel Xeon).", "r²SCAN+rVV10 single point on a slab in our DFT code, with a search for lower electronic states, 2 runs (74 to 78 atoms): 58 to 112 s each on 16 vCPUs (AMD EPYC).", "optB88-vdW single point on a slab in our DFT code, with a search for lower electronic states, 2 runs (74 to 78 atoms): 29 to 92 s each on 16 vCPUs (AMD EPYC, Intel Xeon).", "RPBE single point on a slab in our DFT code, with a search for lower electronic states, 2 runs (74 to 78 atoms): 24 to 28 s each on 16 vCPUs (AMD EPYC).", "rev-vdW-DF2 force constants of an adsorbate by finite differences in our DFT code (78 atoms): 287 s on 16 vCPUs (Intel Xeon)."]}